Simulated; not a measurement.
{"formula": "Mg2Ni3Ge", "space_group": "P6_3/mmc", "property": "band gap", "method": {"name": "HSE06, without phonons or spin–orbit coupling", "program": "dft", "known_error": "In our tests HSE06 closed several narrow gaps, of up to 0.3 eV, and an optical one of 0.75 eV. A zero can also be false where the real crystal has a lower symmetry."}, "structure": {"cell": {"a": 4.955, "c": 7.556}, "sites": [["Mg", "4f", "1/3", "2/3", 0.0645], ["Ni", "6h", 0.8285, 0.657, 0.25], ["Ge", "2a", 0, 0, 0]], "relaxed_in": "r²SCAN", "starting_structure": "a calculated one from the Alexandria database"}, "values": {"band_gap_eV": 0.0}, "ground_state": {"method": "r²SCAN", "program": "dft", "energy_above_hull_meV_per_atom": 0, "band_gap_eV": 0.0, "magnetic_order": "none"}, "run_times": {"this_property": ["HSE06 single point with band energies (12 atoms, 144 k-points, bands at 9 k-points): 73 s on 16 vCPUs (Intel Xeon)."]}}